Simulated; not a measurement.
{"material": "amorphous SiO₂/largely crystalline HfO₂ with an oxide layer of 75% Ti and 25% Ga", "family": "dipole layers between amorphous silica and largely crystalline hafnia", "design": {"dopant": "Ga", "codopant": "Ti", "share": 75}, "added_cations_1e14_per_cm2": {"Ga": 1.81, "Ti": 5.44}, "method": "Learned potentials made this structure. NEP89 quenched the two films, and PET-MAD relaxed them, and then, with every mass set to 25 u, melted the middle of the stack at 5000 K, held it at 3200 K for 4.5 ps, cooled it to 1400 K in 9 ps and then to 100 K, and relaxed it. r²SCAN at 500 eV (PAW, Γ point, dipole correction) then relaxed it for up to 12 steps, towards 0.12 eV/Å. Atoms tagged 0 stayed where the potentials put them, and those tagged 2 moved as one body. The undoped stacks' and crystalline oxides' values were calculated beforehand in the DFT code, with the same PAW files. A threshold shift is the vacuum step of a blank, which is the same stack with a layer of HfO₂, less this stack's.", "check_against_measurements": "This method missed its check: for six elements, differences between mean shifts were 0.32 V off, where 0.25 was allowed and predicting no change gives 0.44. That supports a large change's direction, and not its size. The other quantities are unchecked. No measured shift was compared for Ga. Measured with Ti alone, in other stacks: about +0.25 V for 1 nm of its oxide (Maeng et al., Applied Physics Letters 96, 082905, 2010).", "limits": "There is no silicon channel, gate metal or fixed charge, and the layer was put at the interface by hand. The potentials have no explicit long-range electrostatics. PET-MAD's energies favour large dipoles more than r²SCAN's do, so it probably exaggerates differences between layers. The slab's free faces can set its gap. The melt's height is fixed by an assumed volume for each oxide, which the added thickness mostly repeats.", "note": "This is one small glass. Its step scatters from glass to glass by 0.6 to 1.2 V, depending on the layer, so only the mean of many is a prediction. A state's shares are as the DFT code divides it among the atoms, and another division would give other shares.", "zero_of_the_shifts": "The blank only adds HfO₂ to HfO₂, which should shift nothing, yet its vacuum step lies 0.26 ± 0.05 V from that of the stack with no layer, for an unknown cause. So the zero of these shifts is unsure by about that much, and those from the blank were mostly more negative than the measured ones.", "threshold_shift_of_all_cells_V": {"mean": 0.003, "standard_error": 0.065, "cells": 126, "mean_from_the_stack_with_no_layer": 0.259}, "r2SCAN": {"vacuum_step_hafnia_less_silica_eV": -0.462, "slab_gap_eV": 2.657, "highest_filled_state_shares": {"O": 0.95, "Si": 0.0, "Hf": 0.05, "Ga": 0.0, "Ti": 0.0}, "lowest_empty_state_shares": {"O": 0.2, "Si": 0.0, "Hf": 0.02, "Ga": 0.0, "Ti": 0.77}, "threshold_shift_V": -0.907, "largest_force_left_eV_per_angstrom": 0.085, "dopants": {"Ga": {"effective_coordination_number": 3.87, "oxygen_bond_angstrom": 1.852, "share_of_its_oxygens_on_Si": 0.62, "share_of_its_oxygens_on_Hf": 0.5}, "Ti": {"effective_coordination_number": 4.98, "oxygen_bond_angstrom": 1.93, "share_of_its_oxygens_on_Si": 0.12, "share_of_its_oxygens_on_Hf": 0.79}}, "Si_O_Si_bridges": 44, "oxygens_on_one_Si": 9, "O_O_bonds": 0}, "structure_from_the_learned_potentials": {"cell_angstrom": [10.5, 10.5, 29.0], "elements": "O O Si O O O O Si Si O O Si O O O Si O O Si Si Si O O Si O O O Si O O Si Si O O O O O Si Si O O O Si Si O O Si O O Si O O O O O O O O O Si O Si Si O O O O Si Si O O Si Hf O O O Hf Hf O O O Hf O Hf O Hf Hf O O Hf Hf O O O O Hf O O O O Hf Hf O Hf Hf O O O O O O O O O Hf Hf Hf Hf O O O O O Hf O O Hf O O O O Hf O O O Hf Hf O O O Hf O O O O Ga O O Ga Ti Ti O O O O O O Ti Ti Ti O O O O O O Ti", "tags": "10001011101011000110110111110011001110110101000100010101111001010000100011221212111121222222212221121212211211221112122212211111111212221122122111111111111111111111111", "positions_angstrom": [[4.097, 2.571, 14.965], [0.514, 7.755, 8.118], [7.578, 5.099, 6.157], [5.448, 2.96, 7.511], [10.226, 10.024, 12.344], [6.96, 9.418, 5.94], [9.115, 6.348, 12.439], [10.094, 3.147, 12.79], [2.891, 0.375, 9.675], [1.35, 4.02, 5.572], [2.272, 10.09, 12.698], [0.034, 3.964, 6.557], [1.52, 0.774, 10.512], [3.847, 8.538, 13.499], [3.249, 5.728, 5.803], [6.077, 6.374, 8.41], [7.47, 6.648, 5.583], [10.011, 6.157, 9.996], [1.031, 0.486, 12.04], [3.808, 7.034, 6.567], [7.224, 2.744, 11.463], [0.665, 1.916, 12.705], [5.039, 7.69, 5.738], [5.877, 5.359, 14.926], [0.114, 4.261, 11.745], [7.746, 9.94, 13.305], [7.474, 2.271, 9.933], [5.177, 4.92, 10.736], [6.71, 7.757, 7.844], [0.316, 5.029, 7.748], [7.858, 0.795, 9.336], [3.834, 9.251, 11.965], [4.504, 6.445, 7.941], [2.979, 3.756, 7.644], [6.382, 1.517, 12.323], [3.953, 10.417, 10.804], [8.614, 2.702, 12.248], [4.164, 3.02, 8.468], [10.362, 5.856, 11.569], [0.443, 9.385, 16.664], [4.05, 3.232, 5.32], [2.06, 6.152, 9.492], [5.555, 2.891, 5.905], [9.351, 9.864, 13.732], [9.461, 0.794, 8.751], [3.743, 1.508, 8.876], [9.966, 0.881, 7.221], [5.592, 9.37, 12.247], [0.534, 10.145, 6.909], [2.902, 4.169, 6.052], [2.411, 9.718, 8.648], [6.017, 6.1, 9.992], [6.595, 4.036, 5.392], [6.332, 4.079, 11.527], [0.008, 2.388, 6.945], [7.641, 10.332, 10.649], [4.353, 7.919, 15.865], [3.886, 5.569, 11.484], [3.299, 8.027, 11.026], [0.559, 6.25, 8.759], [9.084, 4.483, 5.991], [6.818, 10.399, 12.036], [1.488, 8.949, 7.562], [4.52, 3.821, 9.784], [8.576, 0.774, 6.411], [6.12, 1.372, 5.73], [6.996, 5.216, 7.692], [7.029, 0.372, 6.666], [2.649, 6.548, 10.977], [2.605, 8.134, 6.676], [6.599, 0.377, 8.29], [6.583, 7.89, 6.219], [10.328, 4.188, 16.125], [5.384, 8.949, 19.469], [6.59, 5.556, 23.672], [1.671, 0.308, 21.866], [5.692, 8.747, 14.656], [2.782, 9.054, 22.148], [1.383, 2.763, 15.956], [9.448, 3.806, 21.668], [6.766, 8.93, 16.256], [7.114, 5.39, 18.239], [9.54, 6.114, 15.51], [9.905, 4.05, 19.594], [4.148, 2.058, 23.636], [3.022, 3.78, 19.135], [0.196, 0.304, 23.253], [4.201, 0.308, 21.672], [9.396, 2.057, 23.627], [2.785, 2.057, 22.157], [8.032, 5.555, 22.144], [9.395, 5.56, 23.623], [6.591, 9.05, 23.672], [3.25, 1.957, 20.024], [1.339, 2.056, 23.68], [5.446, 0.302, 23.257], [4.198, 3.804, 21.673], [0.655, 0.566, 18.405], [9.864, 3.719, 14.259], [6.917, 3.803, 21.865], [6.984, 8.979, 18.229], [5.445, 7.302, 23.25], [9.827, 0.462, 14.77], [5.446, 3.803, 23.258], [8.034, 2.054, 22.15], [8.213, 5.525, 20.042], [6.648, 5.31, 16.314], [1.668, 3.805, 21.867], [5.501, 6.46, 18.874], [2.928, 7.563, 18.025], [9.446, 7.304, 21.661], [6.918, 0.304, 21.863], [3.154, 5.64, 20.039], [8.107, 7.311, 18.097], [7.528, 1.984, 17.686], [0.193, 3.805, 23.256], [0.439, 0.972, 16.374], [2.782, 5.557, 22.15], [1.338, 5.558, 23.674], [9.45, 0.309, 21.665], [0.31, 8.922, 19.683], [4.196, 7.303, 21.666], [6.591, 2.052, 23.676], [4.192, 0.138, 19.528], [8.762, 2.081, 19.739], [1.144, 3.533, 18.768], [9.577, 0.178, 19.574], [5.597, 0.69, 18.017], [6.186, 4.002, 14.07], [9.158, 4.67, 17.802], [6.624, 3.483, 18.528], [0.193, 7.305, 23.248], [8.276, 9.045, 20.024], [1.665, 7.306, 21.856], [4.148, 9.053, 23.623], [8.032, 9.054, 22.142], [4.114, 0.896, 16.456], [8.259, 0.074, 18.022], [6.916, 7.304, 21.855], [1.34, 9.052, 23.672], [9.611, 7.193, 19.547], [9.397, 9.056, 23.618], [4.146, 5.558, 23.628], [0.393, 7.247, 17.79], [1.792, 7.689, 15.246], [8.544, 6.716, 14.09], [3.539, 2.591, 17.418], [6.681, 2.051, 15.856], [2.467, 9.259, 14.484], [3.154, 6.638, 16.365], [1.556, 9.048, 18.347], [9.413, 2.315, 16.815], [0.293, 5.713, 20.041], [4.237, 5.398, 15.107], [1.649, 5.226, 15.911], [3.104, 10.283, 17.855], [2.895, 9.066, 20.027], [5.79, 2.232, 14.368], [3.018, 3.824, 16.034], [0.109, 7.637, 16.072], [3.514, 4.987, 17.458], [9.424, 8.394, 14.453], [6.615, 6.725, 14.169], [2.363, 0.278, 15.462], [5.164, 0.218, 14.766], [1.325, 6.528, 11.938], [4.088, 7.255, 19.595]]}, "structure_after_r2SCAN": {"cell_angstrom": [10.5, 10.5, 29.0], "elements": "O O Si O O O O Si Si O O Si O O O Si O O Si Si Si O O Si O O O Si O O Si Si O O O O O Si Si O O O Si Si O O Si O O Si O O O O O O O O O Si O Si Si O O O O Si Si O O Si Hf O O O Hf Hf O O O Hf O Hf O Hf Hf O O Hf Hf O O O O Hf O O O O Hf Hf O Hf Hf O O O O O O O O O Hf Hf Hf Hf O O O O O Hf O O Hf O O O O Hf O O O Hf Hf O O O Hf O O O O Ga O O Ga Ti Ti O O O O O O Ti Ti Ti O O O O O O Ti", "tags": "10001011101011000110110111110011001110110101000100010101111001010000100011221212111121222222212221121212211211221112122212211111111212221122122111111111111111111111111", "positions_angstrom": [[4.305, 2.564, 14.908], [0.514, 7.755, 8.118], [7.578, 5.099, 6.157], [5.448, 2.96, 7.511], [10.281, 10.027, 12.296], [6.96, 9.418, 5.94], [9.182, 6.31, 12.44], [10.18, 3.157, 12.738], [2.921, 0.362, 9.674], [1.35, 4.02, 5.572], [2.333, 10.09, 12.686], [0.034, 3.964, 6.557], [1.56, 0.766, 10.497], [3.991, 8.595, 13.485], [3.249, 5.728, 5.803], [6.077, 6.374, 8.41], [7.47, 6.648, 5.583], [10.021, 6.159, 9.992], [1.094, 0.474, 12.026], [3.808, 7.034, 6.567], [7.285, 2.753, 11.439], [0.733, 1.917, 12.659], [5.039, 7.69, 5.738], [6.094, 5.341, 14.882], [0.22, 4.26, 11.688], [7.853, 9.929, 13.296], [7.496, 2.271, 9.906], [5.192, 4.911, 10.735], [6.71, 7.757, 7.844], [0.316, 5.029, 7.748], [7.873, 0.793, 9.326], [3.943, 9.24, 11.938], [4.504, 6.445, 7.941], [2.979, 3.756, 7.644], [6.496, 1.497, 12.294], [4.002, 10.413, 10.784], [8.689, 2.74, 12.196], [4.164, 3.02, 8.468], [10.418, 5.85, 11.552], [0.672, 9.388, 16.641], [4.05, 3.232, 5.32], [2.071, 6.168, 9.478], [5.555, 2.891, 5.905], [9.466, 9.858, 13.715], [9.461, 0.794, 8.751], [3.743, 1.508, 8.876], [9.966, 0.881, 7.221], [5.706, 9.351, 12.158], [0.534, 10.145, 6.909], [2.902, 4.169, 6.052], [2.411, 9.718, 8.648], [6.025, 6.095, 9.987], [6.595, 4.036, 5.392], [6.346, 4.054, 11.503], [0.008, 2.388, 6.945], [7.732, 10.319, 10.625], [4.583, 7.869, 15.809], [3.895, 5.55, 11.475], [3.376, 8.013, 11.017], [0.559, 6.25, 8.759], [9.084, 4.483, 5.991], [6.927, 10.381, 12.02], [1.488, 8.949, 7.562], [4.528, 3.829, 9.77], [8.576, 0.774, 6.411], [6.12, 1.372, 5.73], [6.996, 5.216, 7.692], [7.029, 0.372, 6.666], [2.683, 6.554, 10.961], [2.605, 8.134, 6.676], [6.599, 0.377, 8.29], [6.583, 7.89, 6.219], [10.549, 4.187, 16.058], [5.684, 8.949, 19.414], [6.934, 5.538, 23.613], [2.015, 0.29, 21.807], [5.888, 8.732, 14.63], [3.126, 9.037, 22.089], [1.587, 2.761, 15.902], [9.792, 3.788, 21.609], [6.97, 8.931, 16.22], [7.415, 5.4, 18.167], [9.782, 6.12, 15.466], [10.188, 4.026, 19.532], [4.491, 2.04, 23.578], [3.294, 3.757, 19.078], [0.539, 0.287, 23.194], [4.545, 0.291, 21.613], [9.74, 2.04, 23.569], [3.129, 2.04, 22.098], [8.376, 5.537, 22.085], [9.738, 5.543, 23.565], [6.935, 9.033, 23.614], [3.548, 1.941, 19.96], [1.682, 2.038, 23.621], [5.79, 0.284, 23.198], [4.542, 3.787, 21.614], [0.922, 0.59, 18.348], [9.996, 3.715, 14.217], [7.261, 3.786, 21.806], [7.284, 8.937, 18.187], [5.789, 7.285, 23.192], [9.99, 0.447, 14.74], [5.79, 3.786, 23.199], [8.377, 2.037, 22.091], [8.524, 5.53, 19.973], [6.901, 5.299, 16.251], [2.012, 3.788, 21.808], [5.814, 6.498, 18.762], [3.206, 7.559, 17.974], [9.789, 7.287, 21.602], [7.262, 0.286, 21.804], [3.488, 5.628, 19.969], [8.444, 7.309, 18.002], [7.744, 1.956, 17.674], [0.537, 3.788, 23.197], [0.632, 0.982, 16.34], [3.126, 5.54, 22.092], [1.681, 5.54, 23.615], [9.793, 0.292, 21.606], [0.622, 8.917, 19.613], [4.54, 7.285, 21.608], [6.934, 2.034, 23.618], [4.498, 0.134, 19.486], [9.029, 2.055, 19.698], [1.422, 3.49, 18.721], [9.862, 0.162, 19.515], [5.859, 0.74, 17.999], [6.41, 3.985, 14.03], [9.452, 4.687, 17.746], [6.923, 3.51, 18.5], [0.537, 7.287, 23.189], [8.591, 9.014, 19.964], [2.008, 7.288, 21.797], [4.492, 9.036, 23.564], [8.376, 9.037, 22.084], [4.35, 0.907, 16.425], [8.533, 0.05, 17.968], [7.26, 7.287, 21.796], [1.683, 9.035, 23.614], [9.938, 7.165, 19.488], [9.741, 9.038, 23.559], [4.49, 5.54, 23.569], [0.706, 7.209, 17.722], [1.997, 7.709, 15.213], [8.71, 6.717, 14.106], [3.784, 2.604, 17.355], [6.867, 2.063, 15.85], [2.612, 9.301, 14.461], [3.356, 6.615, 16.31], [1.871, 9.043, 18.291], [9.618, 2.324, 16.77], [0.602, 5.681, 19.966], [4.459, 5.376, 15.06], [1.887, 5.216, 15.798], [3.396, 10.261, 17.81], [3.205, 9.045, 19.97], [5.997, 2.22, 14.348], [3.225, 3.824, 15.97], [0.32, 7.652, 16.046], [3.703, 5.0, 17.396], [9.584, 8.39, 14.417], [6.789, 6.723, 14.136], [2.572, 0.311, 15.447], [5.374, 0.218, 14.742], [1.36, 6.559, 11.916], [4.389, 7.252, 19.533]]}, "run_times": ["melt and quench of 2 cells with the learned potential PET-MAD, 64 runs (167 atoms): 2,525 to 5,817 s each on 4 vCPUs (AMD EPYC, Intel Xeon).", "r²SCAN relaxation, 128 runs (167 atoms): 104 to 1,191 s each on 16 vCPUs (AMD EPYC, Intel Xeon).", "HSE06 single point, 4 runs (167 atoms): 773 to 1,158 s each on 16 vCPUs (Intel Xeon)."]}